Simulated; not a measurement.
{"formula": "BiCr(PO4)2", "space_group": "P-3m1", "property": "effective masses", "method": {"name": "r²SCAN+U without spin–orbit coupling or phonons, as the bare bands' conductivity masses, averaged over each edge's carriers at 300 K", "program": "The DFT code and BoltzTraP2 26.3.1"}, "notes": ["A carrier's mass is the harmonic mean over directions.", "The distance to the next band is the least at one k-point, among the states within 0.1 eV of the edge.", "The masses are averaged over magnetic domains.", "Spin–orbit coupling on its heavy atoms can change the masses markedly.", "The moments are held in their order, which a real crystal may have lost at 300 K. Another order, even of nearly the same energy, can halve or double a heavy mass.", "Values are capped at 50 mₑ. A heavier mass is only rough, and the interpolation's noise can make it far too light.", "These masses can depend strongly on the U, and with the same U two codes differed by a quarter in one of our tests. Real carriers in such a crystal may hop as small polarons, which are left out.", "The remaining notes are on the crystal's structure and ground state.", "In our tests on oxides, the gap in r²SCAN with a U missed measured ones by 0.5 eV on average, and was about as often too wide as too narrow.", "With spin–orbit coupling a gap in r²SCAN+U is usually too narrow, so it needn't be nearer the real one than the gap without.", "r²SCAN+U can choose the wrong magnetic order, or give one to a crystal that really has none."], "caution": "Some of these results are doubtful; see the notes after them.", "values": {"electron_mass_mₑ": 3.3, "electron_masses_by_direction_mₑ": {"in the ab plane": 2.6, "along c": 7.3}, "electron_density_of_states_mass_mₑ": 6.6, "effective_density_of_conduction_states_at_300_K_per_cm3": 4.3e+20, "distance_to_the_next_conduction_band_of_its_spin_eV": 0.11, "hole_mass_mₑ": 6.2, "hole_masses_by_direction_mₑ": {"in the ab plane": 4.2, "along c": "over 50"}, "hole_density_of_states_mass_mₑ": 10, "effective_density_of_valence_states_at_300_K_per_cm3": 8.1e+20, "distance_to_the_next_valence_band_of_its_spin_eV": 0.11}, "structure": {"cell": {"a": 5.089, "c": 6.587}, "sites": [["Bi", "1a", 0, 0, 0], ["Cr", "1b", 0, 0, 0.5], ["P", "2d", "1/3", "2/3", 0.2313], ["O", "2d", "1/3", "2/3", 0.0004], ["O", "6i", 0.1679, 0.8321, 0.3053]], "relaxed_in": "r²SCAN+U (U = 1 eV on Cr)", "starting_structure": "a calculated one from the Alexandria database"}, "ground_state": {"method": "r²SCAN+U", "program": "dft", "energy_above_hull_meV_per_atom": 67, "magnetic_order": "antiferromagnetic"}, "notes_on_the_results": {"notes": ["Holes: 4.22 mₑ in the ab plane and 100 along c, with a harmonic mean of 6.20. Their density-of-states mass, with all bands and valleys, is 10.1 mₑ. At the edge's own wavevector, the next band of its spin lies 0.18 eV lower. Among the states within 0.1 eV of the edge, that vertical distance falls to about 0.11 eV.", "The magnetic cell is twice as large as the crystal's primitive cell. That folds the bands, so the next band can be the same one, brought from another wavevector."], "on_the_method": {"known_error": "We have no test on magnets or on bands as narrow as its electrons' and holes', whose masses depend strongly on the functional and the U, and whose real carriers often hop as small polarons."}}, "run_times": {"this_property": ["r²SCAN+U single point with band energies, 6 runs (24 atoms, 144 k-points, spin-polarised): from 14 s (bands at 1 k-point) to 76 s (bands at 320 k-points) on 16 vCPUs (AMD EPYC), summing to 4.5 min.", "BoltzTraP2, band interpolation and Boltzmann transport (24 atoms, 12 bands, 401 irreducible k-points): 7 s on 4 vCPUs (AMD EPYC).", "Together these used 72 vCPU-minutes."]}}